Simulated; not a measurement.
{"formula": "Mg3PdAl3Ge2", "space_group": "P-62m", "property": "relaxed structure and formation energy", "method": {"name": "r²SCAN", "program": "dft", "known_error": "On alloys and other crystals with few anions or none in our tests, it missed measured formation enthalpies by 0.05 eV per atom and volumes by 1.5% on average."}, "notes": ["A learned potential took the relaxation's first steps, and DFT finished it. No distortion of lower symmetry was looked for, except any that an order of spins or orbitals brings, so the crystal may be unstable against one.", "The hull is built from a list of measured and predicted phases of these elements, in the same method. Most of those were relaxed by a learned potential and then loosely by DFT, which in a few left the potential's cell as it was.", "In our tests the cohesive energies of 22 transition metals missed by 0.4 eV per atom on average, and a compound carries its elements' errors in proportion.", "The states at the Fermi level are averaged over about 0.1 eV.", "Our list of phases has no other structure of this formula, so none was compared."], "values": {"formation_energy_eV_per_atom": -0.382, "energy_above_hull_meV_per_atom": 22, "cohesive_energy_eV_per_atom": 3.47, "band_gap_eV": 0.0, "states_at_fermi_level_per_eV_per_atom": 0.18, "unenhanced_sommerfeld_coefficient_mJ_per_K2_per_mol_of_atoms": 0.43, "density_g_per_cm3": 4.27, "volume_Å3_per_atom": 17.52, "magnetic_order": "none", "dimensions_of_bonding": 3, "is_polar": false, "nearest_neighbours_Å": {"Pd–Al": 2.59, "Al–Ge": 2.6, "Mg–Pd": 2.72}, "neighbours": {"Mg": "1 Pd at 2.72 Å, 4 Ge at 2.87 Å and 6 Al at 3.11 Å", "Pd": "6 Al at 2.59 Å and 3 Mg at 2.72 Å", "Al": "2 Pd at 2.59 Å, 2 Ge at 2.60 Å, 2 Al at 2.84 Å and 6 Mg at 3.11 Å", "Ge": "3 Al at 2.60 Å and 6 Mg at 2.87 Å"}, "shortest_distances_of_other_pairs_Å": {"Mg–Mg": 3.55, "Ge–Ge": 3.89}, "lowest_mixture_of_other_formulas": [{"formula": "Mg2Ge", "space_group": "Fm-3m", "share_of_atoms": 0.444, "formation_energy_eV_per_atom": -0.351, "structure_is_from": "the Materials Project"}, {"formula": "Pd8Al21", "space_group": "I4_1/a", "share_of_atoms": 0.298, "formation_energy_eV_per_atom": -0.556, "structure_is_from": "the Materials Project"}, {"formula": "MgAl2Ge2", "space_group": "P-3m1", "share_of_atoms": 0.185, "formation_energy_eV_per_atom": -0.13, "structure_is_from": "the Materials Project"}, {"formula": "Pd2Al3", "space_group": "P-3m1", "share_of_atoms": 0.072, "formation_energy_eV_per_atom": -0.804, "structure_is_from": "the Materials Project"}], "energy_above_that_mixture_meV_per_atom": 22}, "structure": {"cell": {"a": 6.731, "c": 4.02}, "sites": [["Mg", "3f", 0.4043, 0, 0], ["Pd", "1a", 0, 0, 0], ["Al", "3g", 0.7564, 0, 0.5], ["Ge", "2d", "1/3", "2/3", 0.5]], "relaxed_in": "r²SCAN", "before_relaxation": {"source": "a calculated one from the Alexandria database", "space_group": "P-62m", "cell": {"a": 6.832, "c": 3.991}, "sites": [["Mg", "3f", 0.4013, 0, 0], ["Pd", "1a", 0, 0, 0], ["Al", "3g", 0.7543, 0, 0.5], ["Ge", "2d", "1/3", "2/3", 0.5]]}}, "notes_on_the_results": {"notes": ["The formation energy is relative to hcp Mg, fcc Pd (ferromagnetic in r²SCAN, unlike the real metal; the moments lower it by about 10 meV per atom), fcc Al and diamond Ge.", "No moments survive from a start with parallel spins."]}, "run_times": {"relaxation_and_ground_state": ["The learned potential PET-MAD, first guess at the structure, which DFT may not use (9 atoms): 12 s on 4 vCPUs (AMD EPYC).", "r²SCAN single point, 4 runs (9 atoms): from 5 s (243 k-points, light settings) to 24 s (768 k-points) on 4 vCPUs, summing to 64 s.", "r²SCAN relaxation (9 atoms, 324 k-points, 5 steps): 60 s on 4 vCPUs (Intel Xeon).", "r²SCAN single point with band energies (9 atoms, 360 k-points, bands at 134 k-points): 53 s on 4 vCPUs (Intel Xeon).", "Together these used 13 vCPU-minutes."]}}